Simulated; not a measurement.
{"formula": "BaAgSb", "space_group": "P6_3/mmc", "property": "point defect", "of": {"defect": "interstitial H"}, "method": {"name": "HSE06 supercell at one k-point, with the atoms held where r²SCAN+rVV10 left them after a search in PBEsol, and corrected for its size", "program": "VASP 6.6.1, with our DFT code for the band gap and the permittivities, and pydefect 0.10.1 for the correction", "known_error": "Hydrogen's levels were 0.09 eV from measured ones on average in eight semiconductors."}, "notes": ["Charges from +1 to −1 were calculated, in a supercell of 48 atoms whose images lie 9.7 Å apart. There, at one mean-value k-point, away from Γ, VASP relaxed eleven defect structures with PBEsol, and then, with r²SCAN+rVV10, the best at each charge that the defect held. A relaxation stops, often at its first step in the second functional, once it is predicted to gain under 4 meV more in the first or 8 meV in the second, and that gain is counted. One that runs out of steps may have up to 50 meV left. The size correction (after Kumagai and Oba) uses a static permittivity of 19 to 20 by axis.", "Only its likeliest places were calculated, so a lower one may have been missed. Only the nearest neighbours are listed, so longer bonds may be left out.", "A shallow level's depth isn't the hybrid's own, since the model takes its mass and permittivity from the study in r²SCAN.", "The remaining notes are on the crystal's structure and ground state.", "With spin–orbit coupling a gap in r²SCAN+rVV10 is usually too narrow, so it needn't be nearer the real one than the gap without."], "caution": "The crystal's structure or ground state is in some doubt; see the notes after the results.", "values": {"host_band_gap_eV": 0.51, "stable_charges": [0, -1], "transition_levels": [{"charges": "0/-1", "above_valence_band_eV": 0.0, "below_conduction_band_eV": 0.51, "kind": "shallow acceptor"}]}, "structure": {"cell": {"a": 4.843, "c": 9.202}, "sites": [["Ba", "2a", 0, 0, 0], ["Ag", "2c", "1/3", "2/3", 0.25], ["Sb", "2d", "1/3", "2/3", 0.75]], "relaxed_in": "r²SCAN+rVV10", "starting_structure": "a calculated one from the Materials Project"}, "ground_state": {"method": "r²SCAN+rVV10", "program": "our DFT code", "energy_above_hull_meV_per_atom": 0, "magnetic_order": "none"}, "notes_on_the_results": {"notes": ["VASP then ran HSE06 on two of the defect's structures and on the perfect cell, with the atoms held. Those are the states that were stable in r²SCAN or might become so, and the hybrid hasn't tested any other charge. The valence-band top is the perfect cell's highest level, moved by r²SCAN's step from its k-point to the true top, and the gap of 0.5 eV is HSE06's by our DFT code. These values leave out spin–orbit coupling, which narrows the ground state's gap by 0.16 eV.", "As the Fermi level rises through the gap, the defect's charge goes from 0 to −1. (0/−1) is shallow: no deeper state of its hole was found, and a hydrogen-like model with a calculated band mass of 0.16 free-electron masses binds it by under 0.01 eV. No positive state was found to be stable in the gap.", "Counting from the valence-band top, the study from r²SCAN+rVV10's energies, in the same gap, has (0/−1) shallow, under 0.01 eV from the valence-band top by a hydrogen-like model.", "At a charge of −1, it has 1 Ag at 1.85 Å and 3 Ba at 2.67 Å.", "The remaining notes are on the crystal's structure and ground state.", "In r²SCAN+rVV10, a gap as narrow as this crystal's is often half the real one, or less."]}, "run_times": {"this_property": ["Our DFT code, r²SCAN single point, 2 runs (6 atoms): 6 s (75 k-points) and 8 s (256 k-points) on 4 vCPUs (AMD EPYC).", "Our DFT code, r²SCAN single point with band energies, 4 runs (6 atoms): from 5 s (144 k-points, bands at 4 k-points) to 11 s (196 k-points, bands at 84 k-points) on 4 vCPUs (AMD EPYC), summing to 30 s.", "Our DFT code, HSE06 single point (6 atoms, 108 k-points): 20 s on 16 vCPUs (AMD EPYC).", "Our DFT code, r²SCAN DFPT Γ-point phonons, permittivity and Born charges with their ground state (6 atoms, 196 k-points, 726-point k-mesh for the density and further k-points of its own for the field's response): 65 s on 16 vCPUs (AMD EPYC).", "pydefect, finite-size charge corrections, 12 runs: 2 to 3 s each on 4 vCPUs, summing to 30 s.", "Its runs, timed or not, include those on the perfect crystal, and the semilocal search for the defect's structures."]}}